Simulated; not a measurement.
{"formula": "InCrVF6", "space_group": "P312", "property": "electric field gradients and quadrupole couplings", "method": {"name": "r²SCAN+U (U = 1 eV on Cr and 1 eV on V)", "program": "dft", "known_error": "In our tests on 74 crystals, none a known magnet or with a U, 83 quadrupole couplings lay typically 10% from the measured ones, but small ones can be far off, and in four salts with nearly degenerate d orbitals Fe's Mössbauer splittings were mostly 1.6 to 3 times too large."}, "notes": ["The gradients are for atoms at rest. Vzz is the tensor's principal value of largest size. A coupling is the size of eQVzz/h, for the isotope's tabulated quadrupole moment Q (Stone, IAEA, INDC(NDS)-0833, 2021).", "Spin–orbit coupling is left out, which can move the gradients at and beside In. In our tests it moved some heavy elements' by next to nothing, and Bi's in Bi₂Se₃ by over half.", "The gradients are those of the magnetic state, whose order, uneven filling of the orbitals or slight distortion can give a site a gradient or an asymmetry that the structure's symmetry forbids. Where it makes a site's atoms differ, the largest is given. An NQR line leaves out the hyperfine field of that order, which would split it.", "The remaining notes are on the crystal's structure and ground state.", "In our tests on five chlorides and bromides, the gap in r²SCAN with a U was up to 1.5 eV too narrow. We have tested no fluoride, whose gap may be several eV too narrow.", "r²SCAN+U can choose the wrong magnetic order, or give one to a crystal that really has none."], "caution": "Some of these results are doubtful; see the notes after them.", "values": {"sites": {"In": {"Vzz_1e21_V_per_m2": -2.93, "asymmetry": 0.0, "Vzz_axis": "along c", "isotope": "115In", "quadrupole_coupling_size_MHz": 54.8, "highest_NQR_line_MHz": 9.13}, "Cr": {"Vzz_1e21_V_per_m2": 0.79, "asymmetry": 0.0, "isotope": "53Cr", "quadrupole_coupling_size_MHz": 2.87, "highest_NQR_line_MHz": 1.44}, "V": {"Vzz_1e21_V_per_m2": 1.31, "asymmetry": 0.0, "isotope": "51V", "quadrupole_coupling_size_MHz": 1.65, "highest_NQR_line_MHz": 0.354}, "F": {"Vzz_1e21_V_per_m2": 6.78, "asymmetry": 0.99}}}, "structure": {"cell": {"a": 5.359, "c": 5.927}, "sites": [["In", "1a", 0, 0, 0], ["Cr", "1d", "1/3", "2/3", 0.5], ["V", "1f", "2/3", "1/3", 0.5], ["F", "6l", 0.0229, 0.3783, 0.3214]], "relaxed_in": "r²SCAN+U (U = 1 eV on Cr and 1 eV on V)", "starting_structure": "a calculated one from the Alexandria database"}, "ground_state": {"method": "r²SCAN+U", "program": "dft", "energy_above_hull_meV_per_atom": 43, "magnetic_order": "ferromagnetic", "kind_of_order_is_decided_in_this_method": false}, "notes_on_the_results": {"notes": ["By Löwdin's projections, In's p orbital along the axis of Vzz holds 0.19 electrons, and the two across it 0.14 each on average. These counts move charge from anions to cations, so they compare only between sites with like neighbours, and to about 0.03 electron. In our tests an imbalance of under 0.2 electron followed the gradient poorly.", "Where the asymmetry is near 1, Vzz's sign and axis say little.", "The remaining notes are on the crystal's structure and ground state.", "The magnetic order is undecided, since the lowest states are too close to rank with confidence.", "The gap depends on the order: in r²SCAN+U and on the same k-points, another state, with opposed spins and no net moment, has a gap that is 0.16 eV wider."]}, "run_times": {"this_property": ["r²SCAN+U single point with electric field gradients (9 atoms, 384 k-points, spin-polarised): 51 s on 4 vCPUs (AMD EPYC).", "r²SCAN+U single point (9 atoms, 384 k-points, spin-polarised): 53 s on 4 vCPUs (AMD EPYC).", "Together these used 6.9 vCPU-minutes."]}}